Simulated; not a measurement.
{"formula": "Li3Cu2FeO6", "space_group": "C2/m", "property": "relaxed structure and formation energy", "method": {"name": "r²SCAN+U (U = 2.5 eV on Fe)", "program": "dft", "known_error": "On oxides and halides with a U in our tests, it missed measured formation enthalpies by 0.03 eV per atom and volumes by 1% on average. Its competing phases and elements may have used any of our builds. Put on one zero, their energies agreed within 0.13 meV per atom in nine of ten, but about one magnetic run in fifty ended in another state."}, "notes": ["A learned potential took the relaxation's first steps, and DFT finished it. No distortion of lower symmetry was looked for, except any that an order of spins or orbitals brings, so the crystal may be unstable against one.", "The hull is built from a list of measured and predicted phases of these elements, in the same method. Most of those were relaxed by a learned potential and then loosely by DFT, which in a few left the potential's cell as it was.", "The energies of the metals with a U, and of O₂, F₂ and Cl₂, each have a shift that is fitted to measured formation enthalpies.", "A label such as Li1 counts that element's sites, in the structure's order.", "The formation energy is relative to bcc Li, fcc Cu, Fe's fitted energy and O₂'s fitted energy.", "Our list of phases has no other structure of this formula, so none was compared.", "The relaxed crystal is itself among the listed phases, one from the Materials Project.", "r²SCAN binds monovalent Cu in oxides too weakly against divalent Cu and the metal, by about 0.1 eV for each Cu atom in our test against measurement. So it makes Cu₂O unstable against CuO and Cu, though the real one is stable.", "Its gap is called direct or indirect in the zone of the magnetic cell, which is twice as large as the crystal's primitive cell and folds its bands.", "r²SCAN+U can choose the wrong magnetic order, or give one to a crystal that really has none."], "caution": "Some of these results are doubtful; see the notes after them.", "structure": {"cell": {"a": 12.734, "b": 2.912, "c": 5.837, "beta": 103.78}, "sites": [["Li", "2a", 0, 0, 0], ["Li", "4i", 0.3294, 0, 0.6669], ["Cu", "4i", 0.333, 0, 0.165], ["Fe", "2c", 0, 0, 0.5], ["O", "4i", 0.1642, 0, 0.5976], ["O", "4i", 0.1727, 0, 0.0703], ["O", "4i", 0.496, 0, 0.2571]], "relaxed_in": "r²SCAN+U (U = 2.5 eV on Fe)", "before_relaxation": {"source": "a calculated one from the Materials Project", "space_group": "C2/m", "cell": {"a": 12.887, "b": 2.952, "c": 5.918, "beta": 103.61}, "sites": [["Li", "2a", 0, 0, 0], ["Li", "4i", 0.3288, 0, 0.664], ["Cu", "4i", 0.3323, 0, 0.1666], ["Fe", "2c", 0, 0, 0.5], ["O", "4i", 0.165, 0, 0.5954], ["O", "4i", 0.1716, 0, 0.0701], ["O", "4i", 0.4968, 0, 0.2615]]}}, "values": {"formation_energy_eV_per_atom": -1.527, "energy_above_hull_meV_per_atom": 26, "band_gap_eV": 0.84, "gap_is_direct": false, "least_direct_gap_eV": 1.0, "density_g_per_cm3": 4.74, "volume_Å3_per_atom": 8.76, "magnetic_order": "antiferromagnetic", "kind_of_order_is_decided_in_this_method": true, "net_moment_μB_per_formula_unit": 0.0, "dimensions_of_bonding": 3, "is_polar": false, "nearest_neighbours_Å": {"Cu–O": 1.98, "Fe–O": 2.02, "Li–O": 2.05}, "neighbours": {"Li1 and Li2": "6 O at 2.05 to 2.16 Å [LiO₆ octahedron, angles 86 to 94°]", "Cu": "6 O at 1.98 to 2.02 Å [CuO₆ octahedron, angles 86 to 94°]", "Fe": "6 O (4 at 2.02 and 2 at 2.03 Å) [FeO₆ octahedron]", "O1": "2 Cu at 2.00 Å, 1 Fe at 2.03 Å and 3 Li (1 at 2.05 and 2 at 2.14 Å)", "O2": "3 Cu (1 at 1.98 and 2 at 1.99 Å) and 3 Li (2 at 2.12 and 1 at 2.14 Å)", "O3": "1 Cu at 2.02 Å, 2 Fe at 2.02 Å and 3 Li (2 at 2.10 and 1 at 2.16 Å)"}, "shortest_distances_of_other_pairs_Å": {"Li–Li": 2.85, "Li–Cu": 2.89, "Cu–Cu": 2.89, "Fe–Fe": 2.91, "Cu–Fe": 2.91, "Li–Fe": 2.92}, "lowest_mixture_of_other_formulas": [{"formula": "LiCuO2", "space_group": "P2_1/c", "share_of_atoms": 0.667, "formation_energy_eV_per_atom": -1.354, "structure_is_from": "OQMD"}, {"formula": "LiFeO2", "space_group": "I4_1/amd", "share_of_atoms": 0.333, "formation_energy_eV_per_atom": -1.949, "structure_is_from": "the Materials Project"}], "energy_above_that_mixture_meV_per_atom": 26}, "notes_on_the_results": {"notes": ["Through its 6 O, Li1 shares edges with 6 Li, 4 Cu and 2 Fe, and corners with 2 Cu and 4 Fe. Through its 6 O, Li2 shares edges with 6 Li, 4 Cu and 2 Fe, and corners with 5 Cu and 1 Fe. Through its 6 O, Cu shares edges with 6 Li, 4 Cu and 2 Fe, and corners with 6 Li. Through its 6 O, Fe shares edges with 6 Li, 4 Cu and 2 Fe, and corners with 6 Li.", "Occupations of the d shells' natural orbitals, out of 1 for each spin, with U = 2.5 eV on Fe: Fe, majority 1.00 × 3, 0.99 × 2 and minority 0.29, 0.27, 0.09 × 2, 0.08.", "The crystal has moments on Cu, which has no U, and in our tests on such compounds the gap in r²SCAN+U was typically a third of HSE06's."]}, "run_times": {"relaxation_and_ground_state": ["r²SCAN+U single point, 8 runs (12 atoms): from 13 s (135 k-points, spin-polarised, light settings) to 29 s (96 k-points, spin-polarised) on 4 vCPUs (Intel Xeon), summing to 2.8 min.", "r²SCAN+U single point, 18 runs (spin-polarised): from 7 s (24 atoms, 60 k-points, light settings) to 47 s (48 atoms, 60 k-points, light settings) on 16 vCPUs (Intel Xeon), summing to 6.3 min.", "r²SCAN+U relaxation, 2 runs (12 atoms, 200 k-points, spin-polarised): 22 s (6 steps) and 26 s (7 steps) on 16 vCPUs (Intel Xeon).", "r²SCAN+U search for the lowest filling of the orbitals (12 atoms, 30 k-points, spin-polarised, light settings): 2.1 min on 4 vCPUs (Intel Xeon).", "r²SCAN+U single point with band energies, 2 runs (24 atoms, 180 k-points, spin-polarised): 31 s (bands at 33 k-points) and 42 s (bands at 169 k-points) on 16 vCPUs (Intel Xeon).", "Together these used 2.6 vCPU-hours."]}}